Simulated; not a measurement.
{"formula": "SmTe", "space_group": "Fm-3m", "property": "relaxed structure and ground state", "method": {"name": "r²SCAN", "program": "dft", "in_general": "The crystal is relaxed with density functional theory in a plane-wave PAW code, using r²SCAN, a meta-GGA functional, with spin. DFT starts from a learned potential's guess (PET-MAD or PET-OMat) where that lies near the starting structure, and from the starting structure too where the guess goes far. A few collinear magnetic orders are tried wherever a moment survives, and the relaxation keeps the starting symmetry unless such an order lowers it. All this is at 0 K, for perfectly ordered crystals, without zero-point energy, spin–orbit coupling, a Hubbard U or long-range dispersion forces.", "caveats": ["The formation energy may be measured from another state of elemental Sm than the real one, which is trivalent (Temmerman et al., arXiv:cond-mat/0610263). With 4f in the valence, our tests mostly made that metal partly or wholly divalent.", "Sm's 4f electrons are in the valence, without spin–orbit coupling or multiplets, so its moment is a spin moment alone. The real Sm²⁺ ion has no moment in its ground state, since its orbital moment cancels its spin. So the magnetic order here isn't real, though in our tests with r²SCAN+U it moved the gap by 0.5 eV.", "The ground state's runs didn't search the filling of the open d or f shell, so a state of lower energy, perhaps with a gap, may have been missed.", "Its ground states have the 4f electrons of Sm in the valence, without multiplets, so a moment is a spin moment alone. The real Sm²⁺ ion has no moment in its ground state, since its orbital moment cancels its spin. So the magnetic order here isn't real, though in our tests with r²SCAN+U it moved the gap by 0.5 eV."]}, "notes": ["Sm's 4f electrons are in the valence, without spin–orbit coupling or multiplets, so its moment is a spin moment alone. The real Sm²⁺ ion has no moment in its ground state, since its orbital moment cancels its spin. So the magnetic order here isn't real, though in our tests with r²SCAN+U it moved the gap by 0.5 eV.", "The formation energy may be measured from another state of elemental Sm than the real one, which is trivalent (Temmerman et al., arXiv:cond-mat/0610263). With 4f in the valence, our tests mostly made that metal partly or wholly divalent."], "caution": "Some of these results are doubtful; see the notes after them.", "structure": {"cell": {"a": 6.532}, "sites": [["Sm", "4a", 0, 0, 0], ["Te", "4b", 0.5, 0.5, 0.5]], "relaxed_in": "r²SCAN", "starting_structure": "a measured one from the Crystallography Open Database", "before_relaxation": {"space_group": "Fm-3m", "cell": {"a": 6.58}, "sites": [["Sm", "4a", 0, 0, 0], ["Te", "4b", 0.5, 0.5, 0.5]]}}, "values": {"volume_Å3_per_atom": 34.84, "density_g_per_cm3": 6.62, "formation_energy_eV_per_atom": -1.95, "band_gap_eV": 0.0, "magnetic_order": "ferromagnetic", "net_spin_moment_μB_per_formula_unit": 5.97, "largest_atomic_spin_moment_μB": 5.83}, "measured": ["Measured at an unlisted temperature: a = 6.580 Å (Miller et al., Proceedings of the Conference of Rare Earth Research, 2nd, Colorado, page 233, 1962; COD 1541234). The relaxed volume is 2.2% smaller."], "notes_on_the_results": {"notes": ["Relaxed SmTe: space group Fm-3m, 2 atoms in the primitive cell, 34.84 Å³ per atom, 6.62 g/cm³", "Neighbours: Sm has 6 Te at 3.27 Å [SmTe₆ octahedron]. Te has 6 Sm at 3.27 Å.", "DFT ends in this structure both from the starting structure and from a learned potential's guess.", "Formation energy: −1.950 eV per atom, from rhombohedral Sm (space group R-3m, ferromagnetic in r²SCAN) and trigonal Te (space group P3_121).", "Magnetism: undecided, since the states that were compared may fill their orbitals differently. The results here are for the one that ends lowest, which is ferromagnetic, with a net moment of 5.97 μB per formula unit (μ₀M = 0.999 T). The pairs that Te bridges at over 140° are Sm–Te–Sm at 6.53 Å (180°). The moments within atomic spheres, whose radii are about 0.4 of each atom's shortest bond and so grow with it, are Sm 5.83, Te −0.07 μB.", "This is the lowest state found from 13 collinear starts. On the structure relaxed from parallel spins, rougher runs with fewer k-points give the states these energies in meV per Sm, by the share of Sm–Sm pairs that are opposed: parallel, 0; 2/3 at 4.61 Å and none at 6.51 Å, +23; 1/3 at 4.61 Å and 1/3 at 6.51 Å, +80; half at 4.61 Å and all at 6.51 Å, +196. With each relaxed and with the full k-points, the best other state lies 82 meV per Sm higher. The list leaves out further states, from +204 up.", "In our runs on such 4f spins, the parallel order and the best opposed one mostly lie within a few meV, so a difference this large probably comes from another filling of the 4f orbitals. It isn't counted as a coupling of the spins, and the order is in doubt.", "Band gap (r²SCAN): none, so it is a metal. The density of states at the Fermi level, averaged over about 0.1 eV, is 0.78 per eV per atom. Its spin polarisation is 86%, in favour of the majority spin. It isn't a half-metal: the minority spin has a gap of 1.88 eV, but the Fermi level lies 0.24 eV above it."], "on_the_method": {"caveats": ["In our runs on such 4f spins, the parallel order and the best opposed one mostly lie within a few meV, so a difference this large probably comes from another filling of the 4f orbitals. It isn't counted as a coupling of the spins, and the order is in doubt."]}}, "run_times": {"this_calculation": ["The learned potential PET-OMat, first guess at the structure, which DFT may not use (2 atoms): 9 s on 4 vCPUs (AMD EPYC).", "r²SCAN single point, 17 runs (spin-polarised): from 3 s (2 atoms, 6×6×6 k-mesh) to 86 s (8 atoms, 256 k-points, light settings) on 4 vCPUs (AMD EPYC), summing to 4.0 min.", "r²SCAN single point (4 atoms, 1,400 k-points, spin-polarised): 39 s on 16 vCPUs (Intel Xeon).", "r²SCAN relaxation, 4 runs (2 atoms, spin-polarised): from 10 s (8×8×8 k-mesh, 3 steps) to 51 s (3,456 k-points, 4 steps) on 4 vCPUs (AMD EPYC), summing to 1.9 min.", "r²SCAN relaxation, 2 runs (4 atoms, spin-polarised, 4 steps): 66 s (1,400 k-points) and 75 s (1,728 k-points) on 16 vCPUs.", "r²SCAN single point with band energies, 2 runs (2 atoms, 3,456 k-points, spin-polarised): 20 s (bands at 108 k-points) and 21 s (bands at 5 k-points) on 4 vCPUs (AMD EPYC).", "Together these used 75 vCPU-minutes."]}}